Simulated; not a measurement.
{"formula": "C24H38N4NiO4P2S4", "space_group": "P-1", "property": "band gap", "method": {"name": "HSE06, without phonons or spin–orbit coupling", "program": "dft", "known_error": "In our tests on 44 magnetic insulators of 3d metals, HSE06 missed the measured gap, mostly an edge of absorption, by 0.7 eV on average, and was usually too wide."}, "notes": ["The least direct gap is taken within one spin.", "Coordinates of k are in the reciprocal axes of the conventional cell.", "The remaining notes are on the crystal's structure and ground state.", "r²SCAN+rVV10 can choose the wrong magnetic order, or give one to a crystal that really has none."], "caution": "The crystal's structure or ground state is in some doubt; see the notes after the results.", "values": {"band_gap_eV": 1.92, "gap_type": "indirect", "valence_top_at": "zone-boundary point k = (0.5, 0.5, 0.5)", "conduction_bottom_at": "zone-boundary point k = (0, 0.5, 0.5)", "least_direct_gap_eV": 1.96, "least_direct_gap_at": "zone-boundary point k = (0, 0.5, 0.5)"}, "structure": {"cell": {"a": 8.47, "b": 8.676, "c": 11.058, "alpha": 88.52, "beta": 81.5, "gamma": 89.47}, "sites": [["N", "2i", 0.1298, 0.1625, 0.8877], ["N", "2i", 0.4756, 0.4397, 0.5402], ["H", "2i", -0.0062, 0.7806, 0.5235], ["H", "2i", 0.0322, 0.6642, 0.0616], ["H", "2i", 0.0145, 0.6964, 0.3772], ["H", "2i", 0.1038, 0.53, 0.7898], ["H", "2i", 0.1468, 0.6427, 0.4805], ["H", "2i", 0.1585, 0.4763, 0.2395], ["H", "2i", 0.1971, 0.9797, 0.5654], ["H", "2i", 0.2752, 0.8226, 0.3182], ["H", "2i", 0.2878, 0.2973, 0.0846], ["H", "2i", 0.3053, 0.0049, 0.8274], ["H", "2i", 0.3079, 0.5949, 0.6211], ["H", "2i", 0.3329, 0.4798, 0.3098], ["H", "2i", 0.3589, 0.8511, 0.5233], ["H", "2i", 0.3352, 0.5611, 0.1609], ["H", "2i", 0.3546, 0.0336, 0.4477], ["H", "2i", 0.4507, 0.1803, 0.6689], ["H", "2i", 0.4251, 0.6209, 0.9148], ["H", "2i", 0.4333, 0.7142, 0.7694], ["H", "2i", 0.4558, 0.8224, 0.8999], ["Ni", "1a", 0, 0, 0], ["C", "2i", 0.0761, 0.307, 0.878], ["C", "2i", 0.0792, 0.7388, 0.4477], ["C", "2i", 0.1516, 0.414, 0.7946], ["C", "2i", 0.1922, 0.8658, 0.3956], ["C", "2i", 0.2644, 0.1218, 0.8152], ["C", "2i", 0.2812, 0.9378, 0.4888], ["C", "2i", 0.2871, 0.3696, 0.7149], ["C", "2i", 0.2883, 0.4668, 0.223], ["C", "2i", 0.3388, 0.3126, 0.169], ["C", "2i", 0.3455, 0.2198, 0.7277], ["C", "2i", 0.3581, 0.4784, 0.6214], ["C", "2i", 0.4828, 0.7129, 0.8551], ["P", "2i", 0.1469, 0.0737, 0.22], ["O", "2i", 0.0934, 0.9851, 0.3461], ["O", "2i", 0.2723, 0.1931, 0.2577], ["S", "2i", 0.0425, 0.8178, 0.8293], ["S", "2i", 0.2462, 0.9346, 0.0894]], "relaxed_in": "r²SCAN+rVV10", "starting_structure": "a measured one from the Crystallography Open Database"}, "ground_state": {"method": "r²SCAN+rVV10", "program": "dft", "energy_above_hull_meV_per_atom": 173, "band_gap_eV": 0.96, "magnetic_order": "ferromagnetic", "kind_of_order_is_decided_in_this_method": false}, "notes_on_the_results": {"notes": ["Both edges belong to the majority spin.", "The remaining notes are on the crystal's structure and ground state.", "The magnetic order is undecided, since the lowest states are too close to rank with confidence. The spins lie 8.5 Å or more apart and hardly couple, so they would be paramagnetic at all but the lowest temperatures."]}, "run_times": {"this_property": ["HSE06 single point with band energies (77 atoms, 12 k-points, bands at 6 k-points, spin-polarised): 86 s on 32 vCPUs (AMD EPYC)."]}}